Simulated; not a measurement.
{"formula": "Hg3SeS2", "space_group": "Cmc2_1", "property": "orbital make-up of the electronic states", "method": {"name": "r²SCAN+rVV10, with Löwdin's projections of the states", "program": "our DFT code", "known_error": "In our tests on 61 crystals, our DFT code and VASP agreed within 0.05 eV on a centre and 1 point on a share nine times in ten, but another choice of orbitals often changes a share by 10 to 60% of itself, and typically moves a centre by 0.1 eV, or by 0.3 for an early metal's d and 0.7 for a metal's p."}, "notes": ["Our DFT code projects the states on free atoms' orbitals, made orthogonal by Löwdin's method, and our own script averages over energy, so counts and shares are approximate.", "A shell's centre is the mean energy of the middle 80% of its filled states, over all its element's atoms, and its marks are the means around their 10% and 90% points. Its count includes its share of the bonds, so a formally empty shell has one too.", "Energies are from the Fermi level, and states are counted down to −17 eV. A shell may have gaps between its marks, so its centre is a mean and needn't be a level. Weight in a distant band can pull a mark far out, and the centre too.", "Densities of states are of both spins, and are converged to about 5%, except beside narrow peaks and in dips. Those at the Fermi level are averaged over about 0.1 eV, so beside a steep edge they take in its tail.", "The rest of the states lies in shells that aren't named, such as most elements' outer s, or in no orbital, as between the atoms. Most metals' empty p shells aren't projected on, so their neighbours' counts and shares take in part of that weight.", "These states are calculated without spin–orbit coupling, which would split Hg 5d and Se 4p."], "caution": "The crystal's structure or ground state is in some doubt; see the notes after the results.", "values": {"filled_shells": {"Hg 5d": {"electrons_per_atom": 10.0, "centre_eV": -6.6, "lower_mark_eV": -7.1, "upper_mark_eV": -5.0}, "Se 4p": {"electrons_per_atom": 5.0, "centre_eV": -2.47, "lower_mark_eV": -6.4, "upper_mark_eV": -0.8}, "S 3p": {"electrons_per_atom": 5.0, "centre_eV": -2.92, "lower_mark_eV": -6.9, "upper_mark_eV": -0.9}}, "states_at_the_fermi_level_per_eV_per_atom": 0.004, "mean_states_per_eV_per_atom_in_ranges_from_the_fermi_level": {"−1.5 to 0 eV": 0.61, "−0.3 to 0 eV": 0.11, "0 to 0.3 eV": 0.001, "0 to 1.5 eV": 0.021}, "shares_at_the_fermi_level_percent": {"S 3p": 53, "Se 4p": 31, "Hg 5d": 14, "the rest": 2}, "states_at_the_fermi_level_per_eV_per_atom_of_its_element": {"Hg 5d": 0.001, "Se 4p": 0.007, "S 3p": 0.006}}, "structure": {"cell": {"a": 12.68, "b": 7.314, "c": 6.909}, "sites": [["Hg", "4a", 0, 0.1765, 0], ["Hg", "8b", 0.1714, 0.338, 0.4805], ["Se", "4a", 0, 0.1703, 0.613], ["S", "8b", 0.1686, 0.3351, 0.1106]], "relaxed_in": "r²SCAN+rVV10", "starting_structure": "a calculated one from the Alexandria database"}, "ground_state": {"method": "r²SCAN+rVV10", "program": "our DFT code", "energy_above_hull_meV_per_atom": 40, "magnetic_order": "none"}, "notes_on_the_results": {"notes": ["Within 1.5 eV of the Fermi level the density of states, per eV and atom and averaged over about 0.1 eV, is highest (1.16) at −1.20 eV. It stays above half of that from −2.53 to −0.83 eV. Unaveraged, it is under 0.002, as in a gap or a very light band, from about −0.02 to +0.27 eV.", "The remaining notes are on the crystal's structure and ground state.", "The ground state's bands, in r²SCAN+rVV10, touch or overlap only slightly, and that functional can close a real gap."]}, "run_times": {"this_property": ["Our DFT code, r²SCAN+rVV10 single point with density of states (12 atoms, 180 k-points, 1,210-point k-mesh for the density of states): 54 s on 16 vCPUs (AMD EPYC)."]}}